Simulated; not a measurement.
{"formula": "WO2(TeO3)", "space_group": "Cc", "property": "Seebeck coefficient against doping and temperature", "of": {"carriers": "holes"}, "method": {"name": "Boltzmann equation at a constant relaxation time, on r²SCAN's bands with spin–orbit coupling", "program": "The DFT code and BoltzTraP2 26.3.1", "known_error": "In our only tests with gaps over 1 eV in r²SCAN, on three oxides and TiCoSb, whose gaps reach 2.2 eV, it fell short of all 14 measured coefficients, typically by a third."}, "notes": ["BoltzTraP2 interpolated the bands from 311 k-points that symmetry leaves distinct, and misses further points near the edges by about 1 meV.", "Each mass is that of one parabolic band with as many holes and the same conductivity or Seebeck coefficient.", "The values without an axis are for grains of all orientations side by side. In so low a symmetry the axes are the conductivity's principal ones, which are found anew at each doping and temperature.", "While one sign of carrier conducts, the coefficient depends on how the relaxation time changes with energy, and not on its length. The second set of values has scattering in proportion to the density of states, which in doped crystals missed measurements by more, nearly always falling short, and sometimes had the wrong sign.", "Doping only moves the Fermi level in the static crystal's bands, which is crude at 10²¹ per cm³. Phonon drag and polarons are left out, and whether the crystal can be so doped or so heated isn't calculated.", "The remaining notes are on the crystal's structure and ground state.", "The gap in r²SCAN is typically 20 to 30% too narrow, by our tests."], "caution": "Some of these results are doubtful; see the notes after them.", "structure": {"cell": {"a": 8.432, "b": 6.628, "c": 7.568, "beta": 110.94}, "sites": [["W", "4a", 0, 0.0067, 0], ["Te", "4a", 0.0165, 0.4672, 0.7432], ["O", "4a", 0.0249, 0.2836, 0.5506], ["O", "4a", 0.2176, 0.0424, 0.0532], ["O", "4a", 0.2494, 0.446, 0.8841], ["O", "4a", 0.4468, 0.2216, 0.3912], ["O", "4a", 0.4859, 0.4298, 0.7228]], "relaxed_in": "r²SCAN", "starting_structure": "a calculated one from the Alexandria database"}, "values": {"net_doping_per_cm3": [1e+18, 1e+19, 1e+20, 1e+21], "seebeck_coefficient_microvolt_per_K": {"300 K": [577, 381, 206, 86], "600 K": [707, 509, 316, 146], "900 K": [767, 569, 372, 186]}, "seebeck_coefficient_with_scattering_by_density_of_states_microvolt_per_K": {"300 K": [485, 290, 112, 16], "600 K": [601, 404, 212, 61], "900 K": [674, 476, 281, 105]}, "seebeck_coefficient_by_axis_microvolt_per_K": {"best conducting": {"300 K": [576, 380, 204, 84], "600 K": [705, 507, 314, 145], "900 K": [768, 570, 373, 188]}, "second": {"300 K": [571, 376, 201, 84], "600 K": [702, 504, 311, 142], "900 K": [761, 563, 366, 179]}, "third": {"300 K": [595, 400, 225, 97], "600 K": [723, 525, 330, 152], "900 K": [778, 580, 382, 192]}}, "conductivity_over_relaxation_time_1e18_per_ohm_m_s": {"300 K": [0.019, 0.19, 1.8, 14], "600 K": [0.014, 0.14, 1.4, 12], "900 K": [0.011, 0.11, 1.1, 9.2]}, "conductivity_over_relaxation_time_by_axis_1e18_per_ohm_m_s": {"best conducting": {"300 K": [0.028, 0.28, 2.7, 20], "600 K": [0.021, 0.21, 2.0, 16], "900 K": [0.015, 0.15, 1.5, 13]}, "second": {"300 K": [0.021, 0.21, 2.0, 15], "600 K": [0.015, 0.15, 1.5, 12], "900 K": [0.011, 0.11, 1.1, 9.2]}, "third": {"300 K": [0.0084, 0.084, 0.84, 8.0], "600 K": [0.0074, 0.074, 0.73, 6.5], "900 K": [0.0058, 0.058, 0.58, 5.2]}}, "fermi_level_below_the_valence_band_top_eV": {"300 K": [-0.1, -0.04, 0.03, 0.14], "600 K": [-0.28, -0.16, -0.04, 0.11], "900 K": [-0.5, -0.32, -0.14, 0.06]}, "conductivity_mass_in_electron_masses": {"300 K": [1.5, 1.5, 1.6, 2.0], "600 K": [2.0, 2.0, 2.0, 2.4], "900 K": [2.6, 2.6, 2.7, 3.1]}, "seebeck_mass_in_electron_masses": {"300 K": [1.9, 1.9, 2.2, 3.0], "600 K": [2.6, 2.6, 2.7, 2.9], "900 K": [2.8, 2.8, 2.8, 2.8]}, "highest_power_factor_over_relaxation_time_1e10_W_per_m_K2_s": {"300 K": 11, "600 K": 25, "900 K": 32}, "doping_at_that_power_factor_per_cm3": {"300 K": 6e+20, "600 K": 8e+20, "900 K": 1e+21}, "seebeck_coefficient_at_that_power_factor_microvolt_per_K": {"300 K": 111, "600 K": 161, "900 K": 186}, "gap_of_these_bands_eV": 2.7}, "ground_state": {"method": "r²SCAN", "program": "dft", "energy_above_hull_meV_per_atom": 47, "magnetic_order": "none"}, "notes_on_the_results": {"notes": ["The bands have a gap of 2.70 eV, against a gap of 2.74 eV without spin–orbit coupling.", "Within 0.3 eV of their top, the valence bands have maxima at Γ (one valley), at the zone-boundary point k = (0.5, 0.5, 0) (2 valleys, 0.07 eV lower) and at the zone-boundary point k = (0, 0, 0.5) (one valley, in one spin–orbit branch, 0.18 eV lower). Here k is in the reciprocal axes of the conventional cell. Valleys with a barrier of under 15 meV between them count as one. Where the coupling parts the spins, a valley that is named for a point may lie beside it.", "The highest power factor is sought among the dopings of 10¹⁷ to 10²¹ per cm³ that give the coefficient the carriers' own sign, and leave the Fermi level within 0.5 eV of the gap. At 900 K it is still rising at one of those limits."]}, "run_times": {"this_property": ["r²SCAN+SOC single point with band energies, 3 runs (14 atoms, 48 k-points): from 18 s (bands at 7 k-points) to 54 s (bands at 284 k-points) on 16 vCPUs, summing to 1.9 min.", "BoltzTraP2, band interpolation and Boltzmann transport (14 atoms, 24 bands, 311 irreducible k-points): 9 s on 4 vCPUs (AMD EPYC).", "BoltzTraP2, band interpolation and search for valleys (14 atoms, 24 bands, 311 irreducible k-points): 3 s on 4 vCPUs (AMD EPYC).", "Together these used 30 vCPU-minutes."]}}